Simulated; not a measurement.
{"title": "On bare β-Ga₂O₃(010), one Ga atom takes 3 Cl and then 1 PEt₃", "sort": "ligand addition", "process": "A model of a step in thermal atomic layer etching. Materials and reagents are varied systematically, so this pair needn't be a known or workable etch.", "surface": "bare β-Ga₂O₃(010). The reacting atom is one of the top Ga atoms, chosen for its low coordination. It starts with 3 O as neighbours.", "notation": "Each energy is that of its equation's right side less the left, so it's negative where energy is released. What isn't in square brackets is a gas. PEt₃ is triethylphosphine.", "series": [{"series": "On oxides, a metal atom takes 3 Cl and then 1 PEt₃", "what_changes": "the surface", "here": "bare β-Ga₂O₃(010)"}, {"series": "On bare β-Ga₂O₃(010), one Ga atom takes 3 Cl and then 1 of a neutral base", "what_changes": "the ligand", "here": "PEt₃"}, {"series": "On bare β-Ga₂O₃(010), one Ga atom takes 3 Cl and then one PEt₃ after another", "what_changes": "their number", "here": 1}], "method": {"slab": "The slab was cut from the bulk crystal, with 6 planes, of which the lowest 2 are held. Its back is bare and relaxed. For this record DFT relaxed all but the 40 held atoms of the slab's 120 (Ga₄₈O₇₂), in a periodic cell of 11.59 by 12.21 Å at 104° (1.37 nm²) that is 27.5 Å high.", "dft": "Plane-wave PAW DFT in our DFT code, with a cutoff of 570 eV (around which the plane waves fade out), the Γ point alone, Gaussian smearing of 0.02 eV and a dipole correction. Each gas is one molecule in a box, at the same cutoff. Structures were converged on r²SCAN+rVV10's own forces, to 0.03 eV/Å unless a doubt says otherwise, by our optimiser, in which a learned potential only chooses the next point. Each energy is then a single point with a search for lower electronic states, magnetic ones included. The values in HSE06-D3(BJ), rev-vdW-DF2, RPBE and ωB97M-V are such single points on r²SCAN+rVV10's structures, and not those methods' own minima or saddles. RPBE has no dispersion term, so can put a state that dispersion binds, as it does a large adsorbed molecule, far too high.", "search": "Each changed surface was searched with the potential PET-MAD-S 1.6, learned from r²SCAN without spin, with D3(BJ) added, in 576 to 864 relaxations from random starts, short hot dynamics, ligands placed anew, hops of anions and hops of protons. Only forms in which every ligand is whole and bonded to the reacting atom, and no other metal atom has moved by over 1.6 Å, were counted. Those counts include a deeper search, from new starts and with more moves of anions, for the surface with 3 Cl on its Ga atom and 3 H on its O atoms, the surface with 3 Cl and 1 PEt₃ on its Ga atom and 3 H on its O atoms and the surface without its Ga atom and with 3 H in its place. Some of its starts had the Cl and OH where other ligands' searches had put them. The vacancy was also searched without the limit on moves, which gained 0.1 eV at most. Molecules' shapes and spins were searched with the learned potential OrbMol-v2. DFT relaxed the lowest one or few of each, and its own lowest is given. A lower form may exist.", "crystal": "The bulk crystal is Ga₂O₃ in the space group C2/m, relaxed in r²SCAN+rVV10, with a 7×7×4 mesh of k-points."}, "known_errors": ["This sort of step hasn't been checked against measurements on surfaces.", "A search with twice the effort and another seed led DFT to a form of one of the changed surfaces over 0.1 eV lower in 11 of 46 repeated cases (by up to 1.33 eV). Those repeats were made without any deeper search. On halides, slabs with 1.5 to 2.1 times the atoms changed 12 cases' energies by 0.076 eV on average (2.1% of their mean size), and by at most 0.22. VASP, on the same structures and where it found the same total moments, changed 26 cases' energies by 0.035 eV on average (1.3% of their mean size), and by at most 0.18. A finer k-mesh changed 24 cases' energies by 0.007 eV on average (0.2% of their mean size), and by at most 0.08.", "With two or more ligands on the atom, one search alone can miss a far lower form. ", "Molecules and crystals passed our check of the changes between like cases, against measured or tabulated enthalpies, which include the vibrations that these energies lack. r²SCAN+rVV10's mean errors, with their shares of the enthalpies' mean size, were 0.17 eV (5%) for 19 sublimations of halides, 0.10 eV (9%) for 13 gaseous dimers and adducts, 0.31 eV (33%) for 9 gas reactions that each exchange two to four F for Cl (half of it from InF₃ alone) and 0.33 eV (35%) for 4 reactions that form gaseous acetylacetonates. In the first two groups its values mostly lie above the enthalpies. On r²SCAN+rVV10's structures the four shares were 4, 8, 50 and 52% in HSE06-D3(BJ); 11, 10, 39 and 46% in rev-vdW-DF2; 43, 42, 41 and 53% in RPBE; 4, 5, 35 and 24% in ωB97M-V.", "Energies are electronic ones, extrapolated to no smearing, with no zero-point, thermal or entropy terms and no spin–orbit coupling. They hold for this slab and coverage, and the slab's size wasn't varied for this case.", "These are differences between minima. No barrier was calculated, nor any decomposition of the ligands, and each gas is the one written molecule, though some would condense or form larger ones."], "values": [{"quantity": "energy to take up the last ligand", "definition": "[the surface with 3 Cl on its Ga atom and 3 H on its O atoms] + PEt₃ → [the surface with 3 Cl and 1 PEt₃ on its Ga atom and 3 H on its O atoms]", "eV": {"r²SCAN+rVV10": -1.25, "HSE06-D3(BJ)": -1.29, "rev-vdW-DF2": -1.14, "RPBE": -0.17, "ωB97M-V": -1.24}, "agreement": "The 4 methods with dispersion agree on the sign, and span 0.15 eV, or 12% of r²SCAN+rVV10's value. RPBE, without dispersion, has the same sign as r²SCAN+rVV10."}, {"quantity": "energy for the atom to leave with its ligands", "definition": "[the surface with 3 Cl and 1 PEt₃ on its Ga atom and 3 H on its O atoms] → [the surface without its Ga atom and with 3 H in its place] + GaCl₃(PEt₃)", "eV": {"r²SCAN+rVV10": 3.24, "HSE06-D3(BJ)": 3.26, "rev-vdW-DF2": 2.68, "RPBE": 0.71, "ωB97M-V": 3.23}, "agreement": "The 4 methods with dispersion agree on the sign, and span 0.58 eV, or 18% of r²SCAN+rVV10's value. RPBE, without dispersion, has the same sign as r²SCAN+rVV10."}, {"quantity": "energy of the whole removal from this site", "definition": "[the starting surface] + 3 HCl + PEt₃ → [the surface without its Ga atom and with 3 H in its place] + GaCl₃(PEt₃)", "eV": {"r²SCAN+rVV10": -5.74, "HSE06-D3(BJ)": -5.81, "rev-vdW-DF2": -5.33, "RPBE": -5.12, "ωB97M-V": -5.59}, "agreement": "The 4 methods with dispersion agree on the sign, and span 0.48 eV, or 8% of r²SCAN+rVV10's value. RPBE, without dispersion, has the same sign as r²SCAN+rVV10."}, {"quantity": "energy of the whole removal from the bulk crystal", "definition": "[one Ga atom's share of the bulk crystal] + 3 HCl + PEt₃ → GaCl₃(PEt₃) + 1.5 H₂O", "eV": {"r²SCAN+rVV10": -1.76, "HSE06-D3(BJ)": -1.94, "rev-vdW-DF2": -1.81, "RPBE": -2.2, "ωB97M-V": -1.66}, "agreement": "The 4 methods with dispersion agree on the sign, and span 0.28 eV, or 16% of r²SCAN+rVV10's value. RPBE, without dispersion, has the same sign as r²SCAN+rVV10."}], "notes": ["In the search for the surface with 3 Cl on its Ga atom and 3 H on its O atoms, the learned potential met a form 0.38 eV below its own lowest, in which a ligand was no longer bonded to the reacting atom, and which DFT didn't calculate. That form was passed over, so the state may be metastable.", "With 3 Cl, 1 of the surface's own O has changed site. That state's energy includes this, on which the methods can differ much.", "With 3 Cl, the Ga atom has moved 3.7 Å from its site, and is already partly removed.", "In the search for the surface with 3 Cl and 1 PEt₃ on its Ga atom and 3 H on its O atoms, the learned potential met a form 0.82 eV below its own lowest, in which a ligand was no longer bonded to the reacting atom, and which DFT didn't calculate. That form was passed over, so the state may be metastable.", "With 3 Cl and 1 PEt₃, 2 of the surface's own O have changed site. That state's energy includes this, on which the methods can differ much.", "With 3 Cl and 1 PEt₃, the Ga atom has moved 4.2 Å from its site, and is already partly removed.", "With 3 Cl and 1 PEt₃, a ligand is mainly bonded to a neighbouring Ga atom.", "Around the vacancy, 1 of the surface's own O has changed site. That state's energy includes this, on which the methods can differ much."], "states": {"about": "All of these are r²SCAN+rVV10's, unless a key names another method. An atom's number is its place in the cell, and a bonded neighbour is any atom within about 1.3 times the sum of the covalent radii. A slab's gap and edges are those of the whole thin slab at its k-points, surface states and underside included, so they aren't the material's own. Where a molecule has no bound empty level, its LUMO is a state of its box. The dipole is the whole cell's, and is positive where its positive end is on top. Numbers differ from state to state. Positions are those of the reacting atom, its ligands and their bonded neighbours, or of the atoms around a vacancy, with the vacuum along +z.", "each": [{"state": "the starting surface", "formula": "Ga₄₈O₇₂", "bonded_neighbours_Å": {"Ga104": "O111 1.73, O116 1.79, O98 1.83"}, "bonds_that_tie_it_to_the_surface_Å": {"Ga104": [1.73, 1.79, 1.83]}, "bader_charges_e": {"Ga104": 1.85}, "gap_eV": {"r²SCAN+rVV10": 1.92, "HSE06-D3(BJ)": 3.11}, "band_edges_from_the_vacuum_eV": {"r²SCAN+rVV10": {"highest_filled": -6.41, "lowest_empty": -4.48}, "HSE06-D3(BJ)": {"highest_filled": -7.19, "lowest_empty": -4.08}}, "dipole_e_Å": 0.0, "positions_Å": "O98 4.44 11.78 12.22; Ga104 4.29 10.41 13.43; O111 2.68 9.92 13.80; O116 5.84 9.57 13.76"}, {"state": "the surface with 3 Cl on its Ga atom and 3 H on its O atoms", "formula": "Ga₄₈H₃O₇₂Cl₃", "other_starts_relaxed_by_dft_lie_higher_by_eV": [0.0, 0.07, 1.61, 1.69, 1.82, 1.85], "bonded_neighbours_Å": {"Ga104": "O112 1.86, O116 1.97, Cl126 2.23, Cl125 2.30, Cl123 2.35", "H121": "O111 0.97", "H122": "O98 0.97", "H124": "O118 1.02"}, "bonds_that_tie_it_to_the_surface_Å": {"Ga104": [1.86, 1.97]}, "ligands'_bonds_to_metal_atoms_Å": ["Cl: Cl123–Ga103 2.58, Cl123–Ga104 2.35", "Cl: Cl125–Ga102 2.33, Cl125–Ga104 2.30", "Cl: Cl126–Ga104 2.23, Cl126–Ga108 2.65"], "rise_from_its_starting_place_Å": 1.65, "bader_charges_e": {"Ga104": 1.8, "Cl123": -0.63, "Cl125": -0.58, "Cl126": -0.59, "sum over the ligands": -1.79}, "gap_eV": {"r²SCAN+rVV10": 2.03, "HSE06-D3(BJ)": 3.22}, "dipole_e_Å": -0.04}, {"state": "the surface with 3 Cl and 1 PEt₃ on its Ga atom and 3 H on its O atoms", "formula": "Ga₄₈PC₆H₁₈O₇₂Cl₃", "other_starts_relaxed_by_dft_lie_higher_by_eV": [0.09, 0.15, 0.18], "bonded_neighbours_Å": {"Ga104": "O116 1.84, O112 1.86, P126 2.38, Cl122 2.50, Cl125 2.71, Cl123 2.75", "H121": "O98 0.99", "H124": "O118 1.04", "H148": "O111 0.96"}, "bonds_that_tie_it_to_the_surface_Å": {"Ga104": [1.84, 1.86]}, "ligands'_bonds_to_metal_atoms_Å": ["Cl: Cl122–Ga104 2.50, Cl122–Ga107 2.44", "Cl: Cl123–Ga102 2.21, Cl123–Ga104 2.75", "Cl: Cl125–Ga103 2.32, Cl125–Ga104 2.71", "PEt₃: P126–Ga104 2.38"], "rise_from_its_starting_place_Å": 1.9, "bader_charges_e": {"Ga104": 1.69, "Cl122": -0.66, "Cl123": -0.63, "Cl125": -0.65, "P126": 1.7, "sum over the ligands": -1.55}, "gap_eV": {"r²SCAN+rVV10": 2.05, "HSE06-D3(BJ)": 3.24}, "band_edges_from_the_vacuum_eV": {"r²SCAN+rVV10": {"highest_filled": -5.02, "lowest_empty": -2.98}, "HSE06-D3(BJ)": {"highest_filled": -5.87, "lowest_empty": -2.63}}, "dipole_e_Å": 1.06, "positions_Å": "O98 4.42 11.81 12.23; Ga102 7.13 12.95 13.80; Ga103 10.43 10.91 14.02; Ga104 7.90 9.37 15.33; Ga107 11.40 7.78 13.52; O111 12.05 11.87 14.83; O112 8.63 10.04 13.76; O116 6.29 8.58 14.93; O118 5.99 5.80 13.74; H121 5.38 11.72 12.45; Cl122 9.91 7.89 15.45; Cl123 6.38 11.66 15.43; H124 7.01 5.72 13.92; Cl125 9.63 11.28 16.17; P126 7.51 8.93 17.64; C127 8.99 9.01 18.70; C128 8.81 8.39 20.09; C129 6.29 10.08 18.38; C130 4.87 9.86 17.87; C131 6.77 7.28 17.81; C132 7.65 6.12 17.35; H133 9.79 8.52 18.15; H134 9.26 10.06 18.76; H135 7.99 8.85 20.64; H136 8.63 7.32 20.03; H137 9.72 8.54 20.67; H138 6.35 9.96 19.46; H139 6.64 11.08 18.14; H140 4.23 10.70 18.17; H141 4.44 8.95 18.29; H142 4.83 9.78 16.79; H143 6.48 7.17 18.86; H144 5.86 7.31 17.22; H145 8.61 6.10 17.87; H146 7.14 5.17 17.55; H147 7.86 6.18 16.28; H148 11.71 12.36 15.59"}, {"state": "PEt₃", "formula": "PC₆H₁₅", "other_starts_relaxed_by_dft_lie_higher_by_eV": [0.1], "bader_charges_e": {"P1": 1.51}}, {"state": "the surface without its Ga atom and with 3 H in its place", "formula": "Ga₄₇H₃O₇₂", "other_starts_relaxed_by_dft_lie_higher_by_eV": [0.09, 0.23], "bonded_neighbours_Å": {"H120": "O98 0.98", "H121": "O110 0.97", "H122": "O115 0.97", "O98": "H120 0.98, Ga64 1.88, Ga88 1.96", "O115": "H122 0.97, Ga107 1.87, Ga86 2.17", "Ga85": "O99 1.89, O71 1.91, O93 1.95, O75 1.95, O114 1.97", "Ga88": "O109 1.82, O70 1.94, O98 1.96, O96 1.98, O113 2.21", "Ga86": "O111 1.84, O72 1.92, O94 2.00, O100 2.02, O115 2.17", "Ga101": "O109 1.77, O112 1.84, O99 1.89, O110 1.98", "O110": "H121 0.97, Ga103 1.92, Ga101 1.98", "Ga103": "O111 1.78, O97 1.87, O114 1.88, O110 1.92"}, "gap_eV": {"r²SCAN+rVV10": 1.98, "HSE06-D3(BJ)": 3.16}, "dipole_e_Å": 0.21, "positions_Å": "Ga85 4.27 -1.89 12.07; Ga86 -1.05 -1.86 12.46; Ga88 6.83 1.89 12.49; O98 7.34 0.01 12.24; Ga101 4.10 1.10 13.76; Ga103 1.73 -1.05 13.75; O110 2.80 0.09 14.86; O115 -2.55 -2.35 13.94; H120 8.28 -0.10 12.50; H121 2.26 0.84 15.15; H122 -1.97 -2.25 14.71"}, {"state": "GaCl₃(PEt₃)", "formula": "GaPC₆H₁₅Cl₃", "other_starts_relaxed_by_dft_lie_higher_by_eV": [0.08], "bonded_neighbours_Å": {"Ga1": "Cl4 2.17, Cl2 2.17, Cl3 2.17, P5 2.37"}, "bader_charges_e": {"Ga1": 1.51, "Cl2": -0.63, "Cl3": -0.63, "Cl4": -0.62, "P5": 1.69}, "homo_lumo_gap_eV": {"r²SCAN+rVV10": 6.02, "HSE06-D3(BJ)": 6.58}, "positions_Å": "Ga1 7.43 10.35 8.50; Cl2 7.75 9.95 6.40; Cl3 6.16 8.91 9.51; Cl4 6.91 12.42 8.92; P5 9.55 10.04 9.51; C6 9.68 10.98 11.06; C7 11.04 10.94 11.74; C8 9.85 8.29 9.91; C9 9.71 7.37 8.70; C10 10.90 10.57 8.40; C11 10.81 12.06 8.07; H12 9.38 12.00 10.81; H13 8.89 10.59 11.71; H14 11.82 11.36 11.11; H15 11.01 11.53 12.66; H16 11.33 9.92 12.01; H17 10.84 8.19 10.36; H18 9.11 8.03 10.67; H19 9.86 6.33 9.00; H20 10.44 7.60 7.92; H21 8.71 7.44 8.26; H22 11.86 10.31 8.86; H23 10.80 9.98 7.49; H24 10.93 12.68 8.96; H25 11.60 12.33 7.37; H26 9.86 12.31 7.61"}, {"state": "HCl", "formula": "HCl", "bonded_neighbours_Å": {"H1": "Cl2 1.28"}, "bader_charges_e": {"H1": 0.29, "Cl2": -0.29}}, {"state": "H₂O", "formula": "H₂O", "bonded_neighbours_Å": {"H1": "O2 0.96"}, "bader_charges_e": {"H1": 0.57, "O2": -1.14}}]}, "run_times": ["r²SCAN+rVV10 relaxation in our DFT code, with the learned potential PET-MAD choosing the steps, 18 runs (120 to 148 atoms): 52 to 238 s each on 16 vCPUs (AMD EPYC, Intel Xeon).", "r²SCAN+rVV10 single point in our DFT code, with a search for lower electronic states, 18 runs (120 to 148 atoms): 66 to 282 s each on 16 vCPUs (AMD EPYC, Intel Xeon, Intel Xeon 6975P-C).", "search for low forms with the learned potential PET-MAD and D3(BJ), 23 runs (122 to 150 atoms): 727 to 3,601 s each on 16 vCPUs (AMD EPYC, Intel Xeon).", "search for low forms with the learned potential PET-MAD and D3(BJ) (120 atoms): 2,287 s on 32 vCPUs (AMD EPYC).", "rev-vdW-DF2 single point in our DFT code, with a search for lower electronic states, 5 runs (120 to 148 atoms): 42 to 76 s each on 16 vCPUs (AMD EPYC, Intel Xeon).", "RPBE single point in our DFT code, with a search for lower electronic states, 5 runs (120 to 148 atoms): 30 to 69 s each on 16 vCPUs (AMD EPYC, Intel Xeon).", "HSE06-D3(BJ) single point in our DFT code, with a search for lower electronic states, 2 runs (120 to 122 atoms): 12 to 14 s each on one H200.", "ωB97M-V single point in our DFT code, with a search for lower electronic states, 2 runs (120 to 122 atoms): 27 to 41 s each on one H200.", "HSE06-D3(BJ) single point in our DFT code, with a search for lower electronic states, 2 runs (126 to 148 atoms): 359 to 613 s each on 16 vCPUs (Intel Xeon).", "ωB97M-V single point in our DFT code, with a search for lower electronic states, 2 runs (126 to 148 atoms): 1,672 to 1,811 s each on 16 vCPUs (Intel Xeon).", "search for a molecule's low forms with the learned potential OrbMol-v2, 4 runs (2 to 26 atoms): 8 to 86 s each on 8 vCPUs (AMD EPYC, Intel Xeon).", "r²SCAN+rVV10 relaxation of a molecule in our DFT code, with the learned potential OrbMol-v2 choosing the steps, 6 runs (2 to 26 atoms): 13 to 71 s each on 16 vCPUs (AMD EPYC, Intel Xeon).", "r²SCAN+rVV10 single point of a molecule in our DFT code, with a search for lower electronic states, 4 runs (2 to 22 atoms): 32 to 63 s each on 8 vCPUs (AMD EPYC).", "rev-vdW-DF2 single point of a molecule in our DFT code, with a search for lower electronic states, 3 runs (2 to 22 atoms): 18 to 40 s each on 8 vCPUs (AMD EPYC).", "RPBE single point of a molecule in our DFT code, with a search for lower electronic states, 3 runs (2 to 22 atoms): 9 to 18 s each on 8 vCPUs (AMD EPYC).", "HSE06-D3(BJ) single point of a molecule in our DFT code, with a search for lower electronic states (22 atoms): 15 s on one H200.", "ωB97M-V single point of a molecule in our DFT code, with a search for lower electronic states (22 atoms): 21 s on one H200.", "ωB97M-V single point in our DFT code, with a search for lower electronic states (122 atoms): 35 s on one H100.", "r²SCAN+rVV10 single point of a molecule in our DFT code, with a search for lower electronic states, 2 runs (26 atoms): 85 to 104 s each on 16 vCPUs (AMD EPYC 9755, Intel Xeon).", "rev-vdW-DF2 single point of a molecule in our DFT code, with a search for lower electronic states (26 atoms): 44 s on 16 vCPUs (AMD EPYC).", "RPBE single point of a molecule in our DFT code, with a search for lower electronic states (26 atoms): 29 s on 16 vCPUs (AMD EPYC).", "HSE06-D3(BJ) single point of a molecule in our DFT code, with a search for lower electronic states (26 atoms): 12 s on one H100.", "ωB97M-V single point of a molecule in our DFT code, with a search for lower electronic states (26 atoms): 30 s on one H100.", "HSE06-D3(BJ) single point of a molecule in our DFT code, with a search for lower electronic states, 2 runs (2 to 3 atoms): 17 to 20 s each on 8 vCPUs (AMD EPYC).", "ωB97M-V single point of a molecule in our DFT code, with a search for lower electronic states, 2 runs (2 to 3 atoms): 60 to 66 s each on 8 vCPUs (AMD EPYC).", "HSE06-D3(BJ) single point in our DFT code, with a search for lower electronic states (122 atoms): 21 s on one H100.", "r²SCAN+rVV10 single point of the bulk crystal in our DFT code, with a search for lower electronic states (10 atoms): 12 s on 16 vCPUs (AMD EPYC).", "rev-vdW-DF2 single point of the bulk crystal in our DFT code, with a search for lower electronic states (10 atoms): 10 s on 16 vCPUs (AMD EPYC).", "RPBE single point of the bulk crystal in our DFT code, with a search for lower electronic states (10 atoms): 10 s on 16 vCPUs (AMD EPYC).", "HSE06-D3(BJ) single point of the bulk crystal in our DFT code, with a search for lower electronic states (10 atoms): 19 s on one H100.", "ωB97M-V single point of the bulk crystal in our DFT code, with a search for lower electronic states (10 atoms): 25 s on one H100."]}